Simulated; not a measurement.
{"formula": "Ca2MnRh4P3", "space_group": "P-4m2", "property": "plasma frequency and Fermi velocity", "method": {"name": "r²SCAN", "program": "The DFT code and BoltzTraP2 26.3.1", "known_error": "In our tests on 28 metals, its plasma frequencies missed the measured ones by 13% in the median and were mostly too high, most of all in the magnets Fe and FeSn, at 1.7 and 2.6 times the measured."}, "notes": ["BoltzTraP2 interpolated the bands from 525 irreducible k-points. The sums over the Fermi surface are at 300 K, without spin–orbit coupling. The plasma frequency is Drude's, unscreened. All electrons are taken to have one mean free path λ, which isn't calculated. Correlations that make electrons heavier are left out.", "These are the figures of the magnetic order that is given, and can change much with that order.", "The remaining notes are on the crystal's structure and ground state.", "r²SCAN can give a metal moments that are too large, or that the real one lacks, and can choose the wrong order."], "values": {"plasma_frequency_eV": 2.25, "rms_fermi_velocity_1e5_m_per_s": 3.01, "resistivity_times_mean_free_path_1e-16_ohm_m2": 32.1, "lowest_plasma_frequency_eV": 1.35, "highest_plasma_frequency_eV": 2.58, "resistivity_times_mean_free_path_along_best_axis_1e-16_ohm_m2": 24.5, "resistivity_times_mean_free_path_along_worst_axis_1e-16_ohm_m2": 82.7}, "structure": {"cell": {"a": 4.043, "c": 9.888}, "sites": [["Ca", "2g", 0, 0.5, 0.2501], ["Mn", "1a", 0, 0, 0], ["Rh", "1c", 0.5, 0.5, 0.5], ["Rh", "1d", 0, 0, 0.5], ["Rh", "2g", 0, 0.5, 0.8638], ["P", "1b", 0.5, 0.5, 0], ["P", "2g", 0, 0.5, 0.6335]], "relaxed_in": "r²SCAN", "starting_structure": "a calculated one from the Alexandria database"}, "ground_state": {"method": "r²SCAN", "program": "dft", "energy_above_hull_meV_per_atom": 30, "magnetic_order": "antiferromagnetic"}, "notes_on_the_results": {"notes": ["The plasma frequency is 2.58 eV in the ab plane and 1.35 along c, with a root mean square of 2.25. On their own k-mesh, these sums have 0.35 states per eV and atom at the Fermi level.", "The resistivity times λ is 24.5 × 10⁻¹⁶ Ω m² in the ab plane and 82.7 along c, with a harmonic mean of 32.1."]}, "run_times": {"this_property": ["r²SCAN single point with band energies, 8 runs (20 atoms, 288 k-points, spin-polarised): from 42 s (bands at 30 k-points) to 3.3 min (bands at 320 k-points) on 16 vCPUs (AMD EPYC), summing to 16 min.", "BoltzTraP2, band interpolation and Boltzmann transport, 4 runs (20 atoms, 16 bands): from 4 s (30 irreducible k-points) to 7 s (525 irreducible k-points) on 4 vCPUs (AMD EPYC), summing to 19 s.", "Together these used 4.2 vCPU-hours."]}}